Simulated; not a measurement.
{"formula": "LaCu3", "space_group": "Pmmn", "property": "plasma frequency and Fermi velocity", "method": {"name": "r²SCAN", "program": "The DFT code and BoltzTraP2 26.3.1", "known_error": "In our tests on 28 metals, its plasma frequencies missed the measured ones by 13% in the median and were mostly too high, most of all in the magnets Fe and FeSn, at 1.7 and 2.6 times the measured."}, "notes": ["BoltzTraP2 interpolated the bands from 1557 irreducible k-points. The sums over the Fermi surface are at 300 K, without spin–orbit coupling. The plasma frequency is Drude's, unscreened. All electrons are taken to have one mean free path λ, which isn't calculated. Correlations that make electrons heavier are left out."], "structure": {"origin_choice": 2, "cell": {"a": 4.229, "b": 6.335, "c": 5.499}, "sites": [["La", "2a", 0.25, 0.25, 0.1226], ["Cu", "2b", 0.25, 0.75, 0.3272], ["Cu", "4e", 0.25, 0.0506, 0.6163]], "relaxed_in": "r²SCAN", "starting_structure": "a calculated one from the Alexandria database"}, "values": {"plasma_frequency_eV": 3.56, "rms_fermi_velocity_1e5_m_per_s": 3.84, "resistivity_times_mean_free_path_1e-16_ohm_m2": 16.4, "lowest_plasma_frequency_eV": 2.25, "highest_plasma_frequency_eV": 4.14, "resistivity_times_mean_free_path_along_best_axis_1e-16_ohm_m2": 12.8, "resistivity_times_mean_free_path_along_worst_axis_1e-16_ohm_m2": 31.4}, "ground_state": {"method": "r²SCAN", "program": "dft", "energy_above_hull_meV_per_atom": 42, "magnetic_order": "none"}, "notes_on_the_results": {"notes": ["The plasma frequency is 4.14 eV along a, 3.97 along b and 2.25 along c, with a root mean square of 3.56. On their own k-mesh, these sums have 0.60 states per eV and atom at the Fermi level.", "The resistivity times λ is 12.8 × 10⁻¹⁶ Ω m² along a, 13.8 along b and 31.4 along c, with a harmonic mean of 16.4.", "The remaining notes are on the crystal's structure and ground state.", "Another structure of this formula, one from Alexandria in space group Pnma, lies 19 meV per atom below the crystal."]}, "run_times": {"this_property": ["r²SCAN single point with band energies (8 atoms, 300 k-points, bands at 96 k-points): 15 s on 4 vCPUs (Intel Xeon).", "r²SCAN single point with band energies, 7 runs (8 atoms, 300 k-points): from 10 s (bands at 240 k-points) to 20 s (bands at 320 k-points) on 16 vCPUs, summing to 1.8 min.", "BoltzTraP2, band interpolation and Boltzmann transport, 4 runs (8 atoms, 6 bands): from 3 s (96 irreducible k-points) to 11 s (1,557 irreducible k-points) on 4 vCPUs (AMD EPYC), summing to 21 s.", "Together these used 31 vCPU-minutes."]}}